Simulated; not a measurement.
{"formula": "CaSn2I6", "space_group": "R-3m", "property": "Bader charges", "method": {"name": "r²SCAN+rVV10, with Bader's analysis of the density", "program": "our DFT code", "known_error": "In our tests on over 100 crystals, our DFT code's and VASP's mean charges of an element differed by 0.01 e in the median, and by about 0.3 e at most, in perchlorates, where our DFT code's match a calculation with all the electrons."}, "notes": ["Sites are numbered by element in the order of the structure's list, and are given only where an element's atoms differ by 0.05 e or more.", "A Bader charge is not an oxidation state: in a salt it's usually smaller, and in an alloy it also counts how the atoms share the space.", "Our own script averages the atoms' charges, and gives any maximum of the density on a bond between two like atoms of a non-metal or metalloid to those atoms.", "The values leave out spin–orbit coupling.", "The remaining notes are on the crystal's structure and ground state.", "The gap of a halide in r²SCAN+rVV10 is typically 25 to 35% too narrow, by our tests.", "With spin–orbit coupling a gap in r²SCAN+rVV10 is usually too narrow, so it needn't be nearer the real one than the gap without."], "values": {"mean_charges_e": {"Ca": 1.52, "Sn": 0.96, "I": -0.57}, "charges_of_unlike_sites_e": {"I1": -0.48, "I2": -0.48, "I3": -0.76}, "mean_basin_volumes_Å3": {"Ca": 14.5, "Sn": 25.1, "I": 49.7}}, "structure": {"cell": {"a": 4.473, "c": 63.27}, "sites": [["Ca", "3a", 0, 0, 0], ["Sn", "6c", 0, 0, 0.4444], ["I", "6c", 0, 0, 0.0817], ["I", "6c", 0, 0, 0.1928], ["I", "6c", 0, 0, 0.3054]], "relaxed_in": "r²SCAN+rVV10", "starting_structure": "a calculated one, made by putting other elements into a structure from the Materials Project or the Crystallography Open Database and relaxing it with the learned potential PET-OMat"}, "ground_state": {"method": "r²SCAN+rVV10", "program": "our DFT code", "energy_above_hull_meV_per_atom": 1, "magnetic_order": "none"}, "run_times": {"this_property": ["Our DFT code, r²SCAN+rVV10 single point with Bader charges (9 atoms, 169 k-points): 50 s on 4 vCPUs (Intel Xeon)."]}}